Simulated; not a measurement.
{"formula": "Mg2(PO4)(OH)", "space_group": "Pnma", "property": "band gap", "method": {"name": "HSE06, without phonons or spin–orbit coupling, but for the values that name the coupling", "program": "dft"}, "notes": ["The remaining notes are on the crystal's structure and ground state.", "A real form can lie above another if it is made at high pressure or temperature. DFT can also misrank two forms, as r²SCAN puts rutile above anatase, and hcp Co above bcc."], "caution": "The crystal's structure or ground state is in some doubt; see the notes after the results.", "values": {"band_gap_eV": 7.02, "gap_type": "direct", "valence_top_at": "Γ", "conduction_bottom_at": "Γ", "least_direct_gap_eV": 7.02, "band_gap_with_spin_orbit_eV": 7.02}, "structure": {"cell": {"a": 8.24, "b": 6.137, "c": 7.391}, "sites": [["Mg", "4a", 0, 0, 0], ["Mg", "4c", 0.177, 0.25, 0.4226], ["H", "4c", 0.4479, 0.25, 0.2348], ["P", "4c", 0.3237, 0.25, 0.8331], ["O", "4c", 0.0413, 0.25, 0.186], ["O", "4c", 0.3651, 0.25, 0.6268], ["O", "4c", 0.4803, 0.25, 0.9387], ["O", "8d", 0.2218, 0.0456, 0.8754]], "relaxed_in": "r²SCAN", "starting_structure": "a calculated one from the Materials Project"}, "ground_state": {"method": "r²SCAN", "program": "dft", "energy_above_hull_meV_per_atom": 6, "band_gap_eV": 5.85, "magnetic_order": "none"}, "notes_on_the_results": {"notes": ["Spin–orbit coupling doesn't change the gap in r²SCAN on this structure, and so is taken not to change HSE06's.", "The remaining notes are on the crystal's structure and ground state.", "The crystal lies 6 meV per atom above another structure of this formula, one built by analogy with a form of Zn₂HPO₅, in space group Pnnm."], "on_the_method": {"known_error": "In our tests on 19 crystals other than halides to which it gave over 6 eV, HSE06 missed the measured gap, mostly an edge of absorption, by 0.65 eV on average, and was usually too narrow."}}, "run_times": {"this_property": ["HSE06 single point with band energies (36 atoms, 3×3×3 k-mesh, bands at 7 k-points): 39 s on 16 vCPUs (AMD EPYC).", "r²SCAN+SOC single point with band energies (36 atoms, 24 k-points, with a search for the band edges over many further k-points): 25 s on 16 vCPUs (AMD EPYC).", "Together these used 17 vCPU-minutes.", "Of these, the runs added for a study of the band edges with spin–orbit coupling (methods run: r²SCAN+SOC) used 6.7 vCPU-minutes.", "A calculation may also rest on runs that weren't added for it."]}}